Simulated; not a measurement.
{"formula": "Sr2Pt3Ge5", "space_group": "Ibam", "property": "Bader charges", "method": {"name": "r²SCAN, with Bader's analysis of the density", "program": "our DFT code", "known_error": "In our tests on over 100 crystals, our DFT code's and VASP's mean charges of an element differed by 0.01 e in the median, and by about 0.3 e at most, in perchlorates, where our DFT code's match a calculation with all the electrons."}, "notes": ["Sites are numbered by element in the order of the structure's list, and are given only where an element's atoms differ by 0.05 e or more.", "A Bader charge is not an oxidation state: in a salt it's usually smaller, and in an alloy it also counts how the atoms share the space.", "Our own script averages the atoms' charges, and gives any maximum of the density on a bond between two like atoms of a non-metal or metalloid to those atoms.", "Electrons between the atoms, as in an electride, count as an atom's unless the density has a maximum there.", "The values leave out spin–orbit coupling."], "values": {"mean_charges_e": {"Sr": 1.4, "Pt": -1.09, "Ge": 0.09}, "charges_of_unlike_sites_e": {"Pt1": -0.9, "Pt2": -1.19, "Ge1": 0.28, "Ge2": 0.08, "Ge3": 0.02}, "mean_basin_volumes_Å3": {"Sr": 17.7, "Pt": 24.2, "Ge": 18.1}}, "structure": {"cell": {"a": 10.369, "b": 12.212, "c": 6.258}, "sites": [["Sr", "8j", 0.2353, 0.3695, 0], ["Pt", "4a", 0, 0, 0.25], ["Pt", "8j", 0.1116, 0.635, 0], ["Ge", "4b", 0.5, 0, 0.25], ["Ge", "8g", 0, 0.2331, 0.25], ["Ge", "8j", 0.1498, 0.1069, 0]], "relaxed_in": "r²SCAN", "starting_structure": "a calculated one from the Alexandria database"}, "ground_state": {"method": "r²SCAN", "program": "our DFT code", "energy_above_hull_meV_per_atom": 2, "magnetic_order": "none"}, "run_times": {"this_property": ["Our DFT code, r²SCAN single point with Bader charges (20 atoms, 256 k-points): 18 s on 16 vCPUs (AMD EPYC)."]}}